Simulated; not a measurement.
{"formula": "KNaNdTaO5", "space_group": "P4/nmm", "property": "point defect", "of": {"defect": "K on Na's site"}, "method": {"name": "HSE06 supercell at one k-point, with the atoms held where r²SCAN left them after a search in PBEsol, and corrected for its size", "program": "VASP 6.6.1, with our DFT code for the band gap and the permittivities, and pydefect 0.10.1 for the correction"}, "notes": ["Charges from +2 to −2 were calculated, in a supercell of 72 atoms whose images lie 11.5 Å apart. There, at one mean-value k-point, away from Γ, VASP relaxed 17 defect structures with PBEsol, and then, with r²SCAN, the best at each charge that the defect held. A relaxation stops, often at its first step in the second functional, once it is predicted to gain under 4 meV more in the first or 8 meV in the second, and that gain is counted. One that runs out of steps may have up to 50 meV left. The size correction (after Kumagai and Oba) uses a static permittivity of 11.9 to 12.9 by axis.", "An electron that might trap itself beside it wasn't sought.", "The remaining notes are on the crystal's structure and ground state.", "Nd is calculated as trivalent, with its 4f electrons held in the core, so their moment and levels are left out. Its PAW file is pslibrary's, regenerated with an added f projector that was set by agreement with VASP.", "The gap in r²SCAN is usually too narrow, but the 4f levels that are left out, above all Pr's and Tb's, can really lie inside a wide gap, and make the real one narrower still.", "The ground state's values with spin–orbit coupling are our DFT code's without it, plus the changes that VASP finds in r²SCAN, since our DFT code can't add it with our PAW files that hold 4f electrons in the core."], "caution": "Some of these results are doubtful; see the notes after them.", "values": {"stable_charges": null, "transition_levels": null}, "structure": {"origin_choice": 2, "cell": {"a": 5.742, "c": 8.246}, "sites": [["K", "2a", 0.75, 0.25, 0], ["Na", "2c", 0.25, 0.25, 0.2409], ["Nd", "2b", 0.75, 0.25, 0.5], ["Ta", "2c", 0.25, 0.25, 0.7431], ["O", "2c", 0.25, 0.25, 0.9664], ["O", "8j", 0.0201, 0.0201, 0.6726]], "relaxed_in": "r²SCAN", "starting_structure": "a calculated one from the Materials Project"}, "ground_state": {"method": "r²SCAN", "program": "our DFT code", "energy_above_hull_meV_per_atom": 0, "magnetic_order_without_4f_moments": "none"}, "notes_on_the_results": {"notes": ["VASP then ran HSE06 on three of the defect's structures and on the perfect cell, with the atoms held. Those are the states that were stable in r²SCAN or might become so, and the hybrid hasn't tested any other charge. The valence-band top is the perfect cell's highest level, moved by r²SCAN's step from its k-point to the true top, and the gap of 5.0 eV is HSE06's by our DFT code. These values leave out spin–orbit coupling, which hardly changes the ground state's gap. The 4f electrons of Nd are held in the core, so any band edge, level or trapping that they would bring is left out.", "Its levels in HSE06 aren't settled, since the study in r²SCAN, with self-interaction taken out, traps a hole on it, and the hybrid binds it less than that study does, and by under 0.6 eV if at all, on a structure from that study.", "Counting from the valence-band top, the study from r²SCAN's energies, in the same gap, has (+2/+1) unsettled at 0.04 eV; (+1/0) at 0.87 eV. That study's energy at a charge of +1 isn't plain r²SCAN's, whose self-interaction tends to spread a carrier. The trapped hole's energy is taken from its orbital, as calculated in the same structure without that carrier. Not all of that study's levels are settled.", "These further numbers aren't settled. By HSE06's own states, at +2, +1 and 0, the metastable (+1/0) lies 0.49 eV above the valence-band top, and (+2/0) lies 0.68 eV above the valence-band top."], "on_the_method": {"known_error": "This sort of defect wasn't checked systematically, but donors' levels deeper than 0.1 eV were 0.3 eV from measured ones on average, and anion vacancies' 0.5 eV."}}, "run_times": {"this_property": ["Our DFT code, r²SCAN single point (18 atoms, 36 k-points): 5 s on 4 vCPUs (AMD EPYC).", "Our DFT code, HSE06 single point (18 atoms, 32 k-points): 19 s on 16 vCPUs (AMD EPYC).", "Our DFT code, r²SCAN single point with band energies (18 atoms, 64 k-points, bands at 4 k-points): 15 s on 4 vCPUs (Intel Xeon).", "Our DFT code, r²SCAN DFPT Γ-point phonons, permittivity and Born charges with their ground state (18 atoms, 36 k-points): 2.6 min on 16 vCPUs (AMD EPYC).", "pydefect, finite-size charge corrections, 19 runs: 1 to 4 s each on 4 vCPUs, summing to 47 s.", "Its runs, timed or not, include those on the perfect crystal, and the semilocal search for the defect's structures."]}}